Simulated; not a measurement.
{"material": "amorphous Zr₀.₉Si₀.₁O₂ on GaN", "family": "amorphous insulators on GaN and silicon carbide", "design": {"channel": "GaN", "host": "Zr", "guest": "Si", "share": 0.1, "nitrogen": 0}, "what": "one periodic stack of amorphous Zr₀.₉Si₀.₁O₂ and GaN(0001), with two interfaces", "formula": "Ga120Zr32H18N120O81Si4", "method": "Quenched from the melt with the learned potential PET-MAD, and partly relaxed in r²SCAN with the channel's inner planes held. The barriers use this stack's line-up, HSE06 edges for the channel, and dielectric-dependent PBE0 edges for the vibrating glass. The channel is two mirrored halves, whose backs are capped with hydrogen and face each other across a gap.", "check_against_measurements": {"summary": "Barriers for holes were compared with 18 photoemission values from three groups, mostly of simple oxides on GaN. A change of insulator within one group's values was 0.63 eV off, against 1.03 eV for predicting no change, but among the metal oxides alone it was hardly better than predicting no change. Barriers for electrons failed the same check (1.6 eV off, no better than no change), and oxynitrides, the interface's own dipole and the other properties are unchecked.", "properties": {"barrier for holes": {"bar": "missed, with an error in a change of 0.63 eV, where 0.5 was allowed and predicting no change gives 1.03", "least_change_taken_as_resolved": "0.65 eV"}}, "failed": {"barrier for electrons": "an error in a change of 1.63 eV, against a bar of 0.50 and 1.60 for predicting no change"}}, "known_limit": "Against 12 measured cases on GaN and SiC, ten of this method's conduction edges were within about 0.8 eV, as often high as low. MgO's was about 3 eV too low, and that of an oxide of Al and Ti 1.5 eV too high. So a change in the barrier for electrons between insulators was no better than predicting none.", "caveats": ["By our own rule, a cell is partly crystallised if its cations' strongest Bragg peak is over half a perfect crystal's. Glassy ones have 0.15 to 0.4 of it, and some lie between.", "The hybrid's gaps of these glasses can miss those of real films by about 2 eV either way. Silica's is 9.9 eV against a measured 8.9 (Afanas'ev and Stesmans, 2000), and MgO's barriers on GaN are 2.3 eV for holes and 0.1 for electrons, against a measured 1.2 and 2.8 (Supardan and colleagues, 2019)."], "against_photoemission": "This very pair wasn't compared. In the check's ZrO₂ on GaN, the insulator's conduction edge over the channel's valence edge is 0.32 eV below one group's measured value, and the barrier for holes is 0.75 eV above one group's measured value. This design may miss by another amount.", "quench_ps": 14.1, "partly_crystallised": false, "strongest_bragg_peak_of_the_cations": 0.298, "barriers_ev": {"electrons": 1.417, "holes": 1.124}, "r2scan_gap_at_one_k_point_ev": 2.329, "largest_force_left_ev_angstrom": 0.105, "structure_from_learned_potential": {"lattice_angstrom": [[9.567, 5.524, 0.0], [-9.567, 5.524, 0.0], [0.0, 0.0, 44.93]], "sites_fractional": [["Ga", 0.002, 0.4981, 0.6273], ["Ga", 0.1688, 0.8304, 0.6235], ["Ga", 0.9984, 0.9968, 0.6242], ["Ga", 0.1665, 0.3328, 0.6255], ["Ga", 0.3334, 0.6609, 0.623], ["Ga", 0.3346, 0.163, 0.6227], ["Ga", 0.5045, 0.4989, 0.6236], ["Ga", 0.6651, 0.8308, 0.6246], ["Ga", 0.4996, 0.9951, 0.6226], ["Ga", 0.6672, 0.33, 0.6244], ["Ga", 0.8362, 0.6676, 0.6241], ["Ga", 0.8342, 0.1654, 0.626], ["N", 0.1651, 0.6618, 0.6102], ["N", 0.3333, 0.9953, 0.6091], ["N", 0.166, 0.1656, 0.6113], ["N", 0.334, 0.4941, 0.6097], ["N", 0.4987, 0.828, 0.6095], ["N", 0.5025, 0.3308, 0.6099], ["N", 0.6701, 0.667, 0.6101], ["N", 0.8337, 0.0006, 0.6105], ["N", 0.6691, 0.1651, 0.6103], ["N", 0.8354, 0.4981, 0.6113], ["N", 0.003, 0.8332, 0.6099], ["N", 0.9997, 0.3318, 0.6115], ["Ga", 0.1659, 0.6655, 0.5668], ["Ga", 0.3332, 0.999, 0.5661], ["Ga", 0.1663, 0.1668, 0.5671], ["Ga", 0.3332, 0.4989, 0.5666], ["Ga", 0.5, 0.8324, 0.5664], ["Ga", 0.5008, 0.3333, 0.5665], ["Ga", 0.6674, 0.6671, 0.5667], ["Ga", 0.8332, 0.0005, 0.567], ["Ga", 0.6678, 0.1669, 0.5668], ["Ga", 0.8341, 0.4997, 0.5674], ["Ga", 0.0004, 0.8334, 0.5665], ["Ga", 0.9997, 0.3333, 0.5675], ["N", 0.0, 0.5, 0.5524], ["N", 0.1667, 0.8333, 0.5524], ["N", 0.0, 0.0, 0.5524], ["N", 0.1667, 0.3333, 0.5524], ["N", 0.3333, 0.6667, 0.5524], ["N", 0.3333, 0.1667, 0.5524], ["N", 0.5, 0.5, 0.5524], ["N", 0.6667, 0.8333, 0.5524], ["N", 0.5, 0.0, 0.5524], ["N", 0.6667, 0.3333, 0.5524], ["N", 0.8333, 0.6667, 0.5524], ["N", 0.8333, 0.1667, 0.5524], ["Ga", 0.0, 0.5, 0.5089], ["Ga", 0.1667, 0.8333, 0.5089], ["Ga", 0.0, 0.0, 0.5089], ["Ga", 0.1667, 0.3333, 0.5089], ["Ga", 0.3333, 0.6667, 0.5089], ["Ga", 0.3333, 0.1667, 0.5089], ["Ga", 0.5, 0.5, 0.5089], ["Ga", 0.6667, 0.8333, 0.5089], ["Ga", 0.5, 0.0, 0.5089], ["Ga", 0.6667, 0.3333, 0.5089], ["Ga", 0.8333, 0.6667, 0.5089], ["Ga", 0.8333, 0.1667, 0.5089], ["N", 0.1667, 0.6667, 0.4946], ["N", 0.3333, 1.0, 0.4946], ["N", 0.1667, 0.1667, 0.4946], ["N", 0.3333, 0.5, 0.4946], ["N", 0.5, 0.8333, 0.4946], ["N", 0.5, 0.3333, 0.4946], ["N", 0.6667, 0.6667, 0.4946], ["N", 0.8333, 1.0, 0.4946], ["N", 0.6667, 0.1667, 0.4946], ["N", 0.8333, 0.5, 0.4946], ["N", 0.0, 0.8333, 0.4946], ["N", 1.0, 0.3333, 0.4946], ["Ga", 0.1667, 0.6667, 0.4511], ["Ga", 0.3333, 1.0, 0.4511], ["Ga", 0.1667, 0.1667, 0.4511], ["Ga", 0.3333, 0.5, 0.4511], ["Ga", 0.5, 0.8333, 0.4511], ["Ga", 0.5, 0.3333, 0.4511], ["Ga", 0.6667, 0.6667, 0.4511], ["Ga", 0.8333, 1.0, 0.4511], ["Ga", 0.6667, 0.1667, 0.4511], ["Ga", 0.8333, 0.5, 0.4511], ["Ga", 0.0, 0.8333, 0.4511], ["Ga", 1.0, 0.3333, 0.4511], ["N", 0.0, 0.5, 0.4368], ["N", 0.1667, 0.8333, 0.4368], ["N", 0.0, 0.0, 0.4368], ["N", 0.1667, 0.3333, 0.4368], ["N", 0.3333, 0.6667, 0.4368], ["N", 0.3333, 0.1667, 0.4368], ["N", 0.5, 0.5, 0.4368], ["N", 0.6667, 0.8333, 0.4368], ["N", 0.5, 0.0, 0.4368], ["N", 0.6667, 0.3333, 0.4368], ["N", 0.8333, 0.6667, 0.4368], ["N", 0.8333, 0.1667, 0.4368], ["Ga", 0.0, 0.5, 0.3933], ["Ga", 0.1667, 0.8333, 0.3933], ["Ga", 0.0, 0.0, 0.3933], ["Ga", 0.1667, 0.3333, 0.3933], ["Ga", 0.3333, 0.6667, 0.3933], ["Ga", 0.3333, 0.1667, 0.3933], ["Ga", 0.5, 0.5, 0.3933], ["Ga", 0.6667, 0.8333, 0.3933], ["Ga", 0.5, 0.0, 0.3933], ["Ga", 0.6667, 0.3333, 0.3933], ["Ga", 0.8333, 0.6667, 0.3933], ["Ga", 0.8333, 0.1667, 0.3933], ["N", 0.1667, 0.6667, 0.379], ["N", 0.3333, 1.0, 0.379], ["N", 0.1667, 0.1667, 0.379], ["N", 0.3333, 0.5, 0.379], ["N", 0.5, 0.8333, 0.379], ["N", 0.5, 0.3333, 0.379], ["N", 0.6667, 0.6667, 0.379], ["N", 0.8333, 1.0, 0.379], ["N", 0.6667, 0.1667, 0.379], ["N", 0.8333, 0.5, 0.379], ["N", 0.0, 0.8333, 0.379], ["N", 1.0, 0.3333, 0.379], ["H", 0.3333, 1.0, 0.3563], ["H", 0.1667, 0.1667, 0.3563], ["H", 0.3333, 0.5, 0.3563], ["H", 0.5, 0.8333, 0.3563], ["H", 0.6667, 0.6667, 0.3563], ["H", 0.6667, 0.1667, 0.3563], ["H", 0.8333, 0.5, 0.3563], ["H", 0.0, 0.8333, 0.3563], ["H", 1.0, 0.3333, 0.3563], ["Ga", 0.996, 0.4981, 0.0012], ["Ga", 0.1653, 0.8305, 0.0008], ["Ga", 0.0035, 0.0024, 0.0], ["Ga", 0.177, 0.3346, 0.9979], ["Ga", 0.3257, 0.6606, 0.999], ["Ga", 0.3332, 0.1646, 0.9997], ["Ga", 0.4998, 0.5043, 0.0008], ["Ga", 0.6651, 0.8342, 0.9985], ["Ga", 0.4997, 0.0012, 0.9979], ["Ga", 0.6622, 0.3347, 0.0023], ["Ga", 0.8345, 0.67, 0.002], ["Ga", 0.8362, 0.1647, 0.0019], ["N", 0.1603, 0.6632, 0.0148], ["N", 0.3347, 0.9989, 0.0142], ["N", 0.1695, 0.168, 0.0145], ["N", 0.3315, 0.5, 0.0151], ["N", 0.4946, 0.8312, 0.0126], ["N", 0.4955, 0.3336, 0.0147], ["N", 0.667, 0.6701, 0.0142], ["N", 0.8346, 0.9984, 0.0144], ["N", 0.6683, 0.1682, 0.0136], ["N", 0.8317, 0.4991, 0.0155], ["N", 0.0009, 0.8358, 0.0147], ["N", 0.0068, 0.3355, 0.0126], ["Ga", 0.1663, 0.6665, 0.058], ["Ga", 0.334, 0.0001, 0.0575], ["Ga", 0.1674, 0.1673, 0.0576], ["Ga", 0.3325, 0.4997, 0.0578], ["Ga", 0.499, 0.833, 0.0566], ["Ga", 0.4985, 0.3333, 0.058], ["Ga", 0.6663, 0.6674, 0.0577], ["Ga", 0.8336, 0.9989, 0.0577], ["Ga", 0.6663, 0.1662, 0.0576], ["Ga", 0.8335, 0.5, 0.0586], ["Ga", 0.0007, 0.8343, 0.0579], ["Ga", 0.0023, 0.3343, 0.0573], ["N", 0.0, 0.5, 0.072], ["N", 0.1667, 0.8333, 0.072], ["N", 0.0, 0.0, 0.072], ["N", 0.1667, 0.3333, 0.072], ["N", 0.3333, 0.6667, 0.072], ["N", 0.3333, 0.1667, 0.072], ["N", 0.5, 0.5, 0.072], ["N", 0.6667, 0.8333, 0.072], ["N", 0.5, 0.0, 0.072], ["N", 0.6667, 0.3333, 0.072], ["N", 0.8333, 0.6667, 0.072], ["N", 0.8333, 0.1667, 0.072], ["Ga", 0.0, 0.5, 0.1156], ["Ga", 0.1667, 0.8333, 0.1156], ["Ga", 0.0, 0.0, 0.1156], ["Ga", 0.1667, 0.3333, 0.1156], ["Ga", 0.3333, 0.6667, 0.1156], ["Ga", 0.3333, 0.1667, 0.1156], ["Ga", 0.5, 0.5, 0.1156], ["Ga", 0.6667, 0.8333, 0.1156], ["Ga", 0.5, 0.0, 0.1156], ["Ga", 0.6667, 0.3333, 0.1156], ["Ga", 0.8333, 0.6667, 0.1156], ["Ga", 0.8333, 0.1667, 0.1156], ["N", 0.1667, 0.6667, 0.1299], ["N", 0.3333, 1.0, 0.1299], ["N", 0.1667, 0.1667, 0.1299], ["N", 0.3333, 0.5, 0.1299], ["N", 0.5, 0.8333, 0.1299], ["N", 0.5, 0.3333, 0.1299], ["N", 0.6667, 0.6667, 0.1299], ["N", 0.8333, 1.0, 0.1299], ["N", 0.6667, 0.1667, 0.1299], ["N", 0.8333, 0.5, 0.1299], ["N", 0.0, 0.8333, 0.1299], ["N", 1.0, 0.3333, 0.1299], ["Ga", 0.1667, 0.6667, 0.1734], ["Ga", 0.3333, 1.0, 0.1734], ["Ga", 0.1667, 0.1667, 0.1734], ["Ga", 0.3333, 0.5, 0.1734], ["Ga", 0.5, 0.8333, 0.1734], ["Ga", 0.5, 0.3333, 0.1734], ["Ga", 0.6667, 0.6667, 0.1734], ["Ga", 0.8333, 1.0, 0.1734], ["Ga", 0.6667, 0.1667, 0.1734], ["Ga", 0.8333, 0.5, 0.1734], ["Ga", 0.0, 0.8333, 0.1734], ["Ga", 1.0, 0.3333, 0.1734], ["N", 0.0, 0.5, 0.1877], ["N", 0.1667, 0.8333, 0.1877], ["N", 0.0, 0.0, 0.1877], ["N", 0.1667, 0.3333, 0.1877], ["N", 0.3333, 0.6667, 0.1877], ["N", 0.3333, 0.1667, 0.1877], ["N", 0.5, 0.5, 0.1877], ["N", 0.6667, 0.8333, 0.1877], ["N", 0.5, 0.0, 0.1877], ["N", 0.6667, 0.3333, 0.1877], ["N", 0.8333, 0.6667, 0.1877], ["N", 0.8333, 0.1667, 0.1877], ["Ga", 0.0, 0.5, 0.2312], ["Ga", 0.1667, 0.8333, 0.2312], ["Ga", 0.0, 0.0, 0.2312], ["Ga", 0.1667, 0.3333, 0.2312], ["Ga", 0.3333, 0.6667, 0.2312], ["Ga", 0.3333, 0.1667, 0.2312], ["Ga", 0.5, 0.5, 0.2312], ["Ga", 0.6667, 0.8333, 0.2312], ["Ga", 0.5, 0.0, 0.2312], ["Ga", 0.6667, 0.3333, 0.2312], ["Ga", 0.8333, 0.6667, 0.2312], ["Ga", 0.8333, 0.1667, 0.2312], ["N", 0.1667, 0.6667, 0.2455], ["N", 0.3333, 1.0, 0.2455], ["N", 0.1667, 0.1667, 0.2455], ["N", 0.3333, 0.5, 0.2455], ["N", 0.5, 0.8333, 0.2455], ["N", 0.5, 0.3333, 0.2455], ["N", 0.6667, 0.6667, 0.2455], ["N", 0.8333, 1.0, 0.2455], ["N", 0.6667, 0.1667, 0.2455], ["N", 0.8333, 0.5, 0.2455], ["N", 0.0, 0.8333, 0.2455], ["N", 1.0, 0.3333, 0.2455], ["H", 0.3333, 1.0, 0.2682], ["H", 0.1667, 0.1667, 0.2682], ["H", 0.3333, 0.5, 0.2682], ["H", 0.5, 0.8333, 0.2682], ["H", 0.6667, 0.6667, 0.2682], ["H", 0.6667, 0.1667, 0.2682], ["H", 0.8333, 0.5, 0.2682], ["H", 0.0, 0.8333, 0.2682], ["H", 1.0, 0.3333, 0.2682], ["O", 0.0245, 0.6315, 0.8372], ["Zr", 0.5144, 0.2066, 0.9265], ["O", 0.014, 0.3419, 0.9214], ["O", 0.1909, 0.2235, 0.8321], ["Zr", 0.0145, 0.1465, 0.9268], ["O", 0.161, 0.8248, 0.9601], ["O", 0.6461, 0.3693, 0.9613], ["Zr", 0.8363, 0.6007, 0.8127], ["O", 0.6783, 0.8494, 0.6647], ["O", 0.2772, 0.8342, 0.7238], ["O", 0.6822, 0.9066, 0.8415], ["O", 0.233, 0.0204, 0.8527], ["Si", 0.8731, 0.2985, 0.9389], ["O", 0.4478, 0.7901, 0.9127], ["Zr", 0.0495, 0.2651, 0.8028], ["O", 0.9856, 0.1438, 0.7169], ["O", 0.855, 0.8317, 0.7169], ["Zr", 0.5902, 0.4902, 0.882], ["O", 0.0476, 0.9826, 0.905], ["O", 0.3191, 0.6356, 0.6636], ["O", 0.992, 0.6622, 0.7145], ["O", 0.764, 0.5446, 0.8563], ["Zr", 0.972, 0.5162, 0.7564], ["Zr", 0.7752, 0.1251, 0.863], ["O", 0.0721, 0.1108, 0.7799], ["O", 0.3681, 0.8547, 0.8454], ["O", 0.0806, 0.6341, 0.9039], ["Zr", 0.0766, 0.054, 0.8623], ["O", 0.6821, 0.3256, 0.6666], ["O", 0.3778, 0.6347, 0.7168], ["O", 0.2049, 0.373, 0.7258], ["Zr", 0.4881, 0.5296, 0.8038], ["O", 0.591, 0.6675, 0.8823], ["O", 0.3141, 0.4821, 0.911], ["O", 0.4511, 0.3608, 0.9192], ["O", 0.898, 0.6637, 0.7699], ["Zr", 0.3572, 0.4795, 0.689], ["O", 0.8243, 0.1161, 0.7941], ["O", 0.1756, 0.6266, 0.7802], ["O", 0.1161, 0.5292, 0.7235], ["O", 0.1623, 0.8129, 0.6653], ["Si", 0.3627, 0.4196, 0.9386], ["O", 0.7708, 0.5009, 0.9116], ["O", 0.257, 0.6117, 0.9614], ["O", 0.2351, 0.8973, 0.7916], ["O", 0.5887, 0.147, 0.7653], ["O", 0.3566, 0.2911, 0.7092], ["Zr", 0.2764, 0.5416, 0.755], ["Zr", 0.2509, 0.6292, 0.9184], ["O", 0.165, 0.3485, 0.6677], ["Zr", 0.6328, 0.1424, 0.69], ["O", 0.7012, 0.5328, 0.7234], ["O", 0.8413, 0.4263, 0.794], ["Zr", 0.2268, 0.6697, 0.8253], ["Zr", 0.8097, 0.5036, 0.6929], ["O", 0.7223, 0.7032, 0.8059], ["O", 0.6212, 0.4438, 0.8027], ["O", 0.5453, 0.2573, 0.8821], ["Zr", 0.8233, 0.9279, 0.8108], ["Zr", 0.7351, 0.6893, 0.7518], ["O", 0.3064, 0.1308, 0.7631], ["Zr", 0.0116, 0.3301, 0.6999], ["Si", 0.3425, 0.1471, 0.6968], ["O", 0.8656, 0.1739, 0.9607], ["Zr", 0.9251, 0.5231, 0.8764], ["O", 0.2144, 0.3126, 0.9565], ["Zr", 0.2125, 0.688, 0.6933], ["Zr", 0.6289, 0.2623, 0.8012], ["O", 0.0342, 0.3686, 0.7677], ["Zr", 0.8202, 0.9705, 0.692], ["Zr", 0.0207, 0.8373, 0.6917], ["O", 0.8828, 0.3345, 0.8678], ["O", 0.6905, 0.0278, 0.7171], ["O", 0.8406, 0.1703, 0.6695], ["O", 0.2888, 0.4046, 0.7848], ["O", 0.9347, 0.1117, 0.8423], ["O", 0.4291, 0.1638, 0.8181], ["O", 0.5092, 0.5022, 0.6641], ["O", 0.9018, 0.4435, 0.9577], ["O", 0.6414, 0.1548, 0.8357], ["Zr", 0.1723, 0.1827, 0.7391], ["O", 0.7566, 0.8833, 0.7665], ["O", 0.0401, 0.0268, 0.9595], ["Zr", 0.6749, 0.0131, 0.7618], ["O", 0.6691, 0.8711, 0.959], ["O", 0.4231, 0.6573, 0.822], ["O", 0.8472, 0.3611, 0.7199], ["O", 0.3519, 0.03, 0.9074], ["O", 0.4388, 0.4359, 0.8504], ["O", 0.3441, 0.1401, 0.662], ["Zr", 0.4378, 0.0677, 0.8589], ["Zr", 0.501, 0.7817, 0.8654], ["O", 0.9778, 0.9701, 0.6655], ["O", 0.8615, 0.6709, 0.6653], ["O", 0.8377, 0.6496, 0.9618], ["O", 0.458, 0.1168, 0.7127], ["O", 0.4768, 0.5273, 0.9615], ["O", 0.1336, 0.4361, 0.8308], ["O", 0.5808, 0.0005, 0.8826], ["O", 0.2816, 0.6099, 0.8696], ["O", 0.5248, 0.0366, 0.9569], ["O", 0.3414, 0.1433, 0.9584], ["Si", 0.7894, 0.5024, 0.9472], ["O", 0.5247, 0.6011, 0.7617], ["Zr", 0.1855, 0.9758, 0.9354], ["Zr", 0.3659, 0.9708, 0.7562], ["Zr", 0.2485, 0.4042, 0.8628], ["O", 0.5213, 0.0023, 0.6629], ["O", 0.9917, 0.9161, 0.8252], ["O", 0.0059, 0.4935, 0.6693], ["O", 0.7205, 0.2234, 0.9233], ["Zr", 0.2184, 0.0616, 0.8044], ["O", 0.4789, 0.8792, 0.7692], ["Zr", 0.6259, 0.9693, 0.9293], ["O", 0.8265, 0.0568, 0.9049], ["O", 0.1385, 0.2329, 0.8894], ["O", 0.1816, 0.0324, 0.7102]]}, "structure_after_r2scan": {"lattice_angstrom": [[9.567, 5.524, 0.0], [-9.567, 5.524, 0.0], [0.0, 0.0, 44.93]], "sites_fractional": [["Ga", 0.0061, 0.503, 0.6271], ["Ga", 0.17, 0.8337, 0.6231], ["Ga", 0.0027, 0.9999, 0.6253], ["Ga", 0.17, 0.3372, 0.6256], ["Ga", 0.3361, 0.6654, 0.622], ["Ga", 0.3374, 0.167, 0.623], ["Ga", 0.5071, 0.5031, 0.623], ["Ga", 0.6698, 0.8358, 0.6255], ["Ga", 0.5039, 0.0004, 0.6233], ["Ga", 0.6704, 0.3342, 0.6242], ["Ga", 0.8401, 0.6727, 0.6245], ["Ga", 0.8381, 0.1699, 0.6265], ["N", 0.1678, 0.666, 0.6097], ["N", 0.3368, 0.9995, 0.6094], ["N", 0.1688, 0.1691, 0.6115], ["N", 0.3365, 0.4979, 0.6093], ["N", 0.5036, 0.8335, 0.6098], ["N", 0.5051, 0.3342, 0.6099], ["N", 0.6737, 0.6718, 0.6101], ["N", 0.8384, 0.0049, 0.611], ["N", 0.6731, 0.1694, 0.6103], ["N", 0.8387, 0.5027, 0.6114], ["N", 0.0052, 0.8374, 0.6097], ["N", 0.003, 0.3359, 0.6115], ["Ga", 0.1659, 0.6659, 0.5666], ["Ga", 0.3338, 0.9995, 0.5664], ["Ga", 0.1663, 0.1671, 0.5674], ["Ga", 0.3332, 0.499, 0.5664], ["Ga", 0.501, 0.8335, 0.5666], ["Ga", 0.5011, 0.3336, 0.5666], ["Ga", 0.6681, 0.6681, 0.5669], ["Ga", 0.8341, 0.0011, 0.5674], ["Ga", 0.6683, 0.1674, 0.5669], ["Ga", 0.8347, 0.5006, 0.5675], ["Ga", 0.0004, 0.8341, 0.5666], ["Ga", 0.0001, 0.3338, 0.5676], ["N", 0.0, 0.5, 0.5524], ["N", 0.1667, 0.8333, 0.5524], ["N", 0.0, 0.0, 0.5524], ["N", 0.1667, 0.3333, 0.5524], ["N", 0.3333, 0.6667, 0.5524], ["N", 0.3333, 0.1667, 0.5524], ["N", 0.5, 0.5, 0.5524], ["N", 0.6667, 0.8333, 0.5524], ["N", 0.5, 0.0, 0.5524], ["N", 0.6667, 0.3333, 0.5524], ["N", 0.8333, 0.6667, 0.5524], ["N", 0.8333, 0.1667, 0.5524], ["Ga", 0.0, 0.5, 0.5089], ["Ga", 0.1667, 0.8333, 0.5089], ["Ga", 0.0, 0.0, 0.5089], ["Ga", 0.1667, 0.3333, 0.5089], ["Ga", 0.3333, 0.6667, 0.5089], ["Ga", 0.3333, 0.1667, 0.5089], ["Ga", 0.5, 0.5, 0.5089], ["Ga", 0.6667, 0.8333, 0.5089], ["Ga", 0.5, 0.0, 0.5089], ["Ga", 0.6667, 0.3333, 0.5089], ["Ga", 0.8333, 0.6667, 0.5089], ["Ga", 0.8333, 0.1667, 0.5089], ["N", 0.1667, 0.6667, 0.4946], ["N", 0.3333, 1.0, 0.4946], ["N", 0.1667, 0.1667, 0.4946], ["N", 0.3333, 0.5, 0.4946], ["N", 0.5, 0.8333, 0.4946], ["N", 0.5, 0.3333, 0.4946], ["N", 0.6667, 0.6667, 0.4946], ["N", 0.8333, 1.0, 0.4946], ["N", 0.6667, 0.1667, 0.4946], ["N", 0.8333, 0.5, 0.4946], ["N", 0.0, 0.8333, 0.4946], ["N", 1.0, 0.3333, 0.4946], ["Ga", 0.1667, 0.6667, 0.4511], ["Ga", 0.3333, 1.0, 0.4511], ["Ga", 0.1667, 0.1667, 0.4511], ["Ga", 0.3333, 0.5, 0.4511], ["Ga", 0.5, 0.8333, 0.4511], ["Ga", 0.5, 0.3333, 0.4511], ["Ga", 0.6667, 0.6667, 0.4511], ["Ga", 0.8333, 1.0, 0.4511], ["Ga", 0.6667, 0.1667, 0.4511], ["Ga", 0.8333, 0.5, 0.4511], ["Ga", 0.0, 0.8333, 0.4511], ["Ga", 1.0, 0.3333, 0.4511], ["N", 0.0, 0.5, 0.4368], ["N", 0.1667, 0.8333, 0.4368], ["N", 0.0, 0.0, 0.4368], ["N", 0.1667, 0.3333, 0.4368], ["N", 0.3333, 0.6667, 0.4368], ["N", 0.3333, 0.1667, 0.4368], ["N", 0.5, 0.5, 0.4368], ["N", 0.6667, 0.8333, 0.4368], ["N", 0.5, 0.0, 0.4368], ["N", 0.6667, 0.3333, 0.4368], ["N", 0.8333, 0.6667, 0.4368], ["N", 0.8333, 0.1667, 0.4368], ["Ga", 0.0, 0.5, 0.3933], ["Ga", 0.1667, 0.8333, 0.3933], ["Ga", 0.0, 0.0, 0.3933], ["Ga", 0.1667, 0.3333, 0.3933], ["Ga", 0.3333, 0.6667, 0.3933], ["Ga", 0.3333, 0.1667, 0.3933], ["Ga", 0.5, 0.5, 0.3933], ["Ga", 0.6667, 0.8333, 0.3933], ["Ga", 0.5, 0.0, 0.3933], ["Ga", 0.6667, 0.3333, 0.3933], ["Ga", 0.8333, 0.6667, 0.3933], ["Ga", 0.8333, 0.1667, 0.3933], ["N", 0.1667, 0.6667, 0.379], ["N", 0.3333, 1.0, 0.379], ["N", 0.1667, 0.1667, 0.379], ["N", 0.3333, 0.5, 0.379], ["N", 0.5, 0.8333, 0.379], ["N", 0.5, 0.3333, 0.379], ["N", 0.6667, 0.6667, 0.379], ["N", 0.8333, 1.0, 0.379], ["N", 0.6667, 0.1667, 0.379], ["N", 0.8333, 0.5, 0.379], ["N", 0.0, 0.8333, 0.379], ["N", 1.0, 0.3333, 0.379], ["H", 0.3333, 1.0, 0.3563], ["H", 0.1667, 0.1667, 0.3563], ["H", 0.3333, 0.5, 0.3563], ["H", 0.5, 0.8333, 0.3563], ["H", 0.6667, 0.6667, 0.3563], ["H", 0.6667, 0.1667, 0.3563], ["H", 0.8333, 0.5, 0.3563], ["H", 0.0, 0.8333, 0.3563], ["H", 1.0, 0.3333, 0.3563], ["Ga", 0.9944, 0.4973, 0.0009], ["Ga", 0.1622, 0.8291, 0.0005], ["Ga", 0.9994, 0.0006, 0.0], ["Ga", 0.1726, 0.3324, 0.9979], ["Ga", 0.3202, 0.657, 0.9988], ["Ga", 0.3291, 0.1623, 0.9995], ["Ga", 0.4954, 0.5021, 0.0003], ["Ga", 0.6611, 0.832, 0.9982], ["Ga", 0.4955, 0.9986, 0.998], ["Ga", 0.6582, 0.3328, 0.0023], ["Ga", 0.8312, 0.6679, 0.0016], ["Ga", 0.8326, 0.1634, 0.0018], ["N", 0.1577, 0.6628, 0.015], ["N", 0.3312, 0.9973, 0.0141], ["N", 0.1659, 0.1661, 0.0144], ["N", 0.3281, 0.4978, 0.0151], ["N", 0.4906, 0.8287, 0.0124], ["N", 0.4917, 0.3319, 0.0146], ["N", 0.6634, 0.6678, 0.0139], ["N", 0.8306, 0.9967, 0.0143], ["N", 0.6647, 0.1664, 0.0135], ["N", 0.8291, 0.4974, 0.0153], ["N", 0.9975, 0.834, 0.0146], ["N", 0.0032, 0.3339, 0.0127], ["Ga", 0.166, 0.6665, 0.058], ["Ga", 0.3335, 0.9998, 0.0574], ["Ga", 0.167, 0.1671, 0.0576], ["Ga", 0.3321, 0.4996, 0.0578], ["Ga", 0.4983, 0.8325, 0.0566], ["Ga", 0.4978, 0.3331, 0.0579], ["Ga", 0.6658, 0.6672, 0.0575], ["Ga", 0.833, 0.9986, 0.0577], ["Ga", 0.6658, 0.1661, 0.0576], ["Ga", 0.8333, 0.5, 0.0584], ["Ga", 0.0001, 0.8339, 0.0578], ["Ga", 0.002, 0.3342, 0.0573], ["N", 0.0, 0.5, 0.072], ["N", 0.1667, 0.8333, 0.072], ["N", 0.0, 0.0, 0.072], ["N", 0.1667, 0.3333, 0.072], ["N", 0.3333, 0.6667, 0.072], ["N", 0.3333, 0.1667, 0.072], ["N", 0.5, 0.5, 0.072], ["N", 0.6667, 0.8333, 0.072], ["N", 0.5, 0.0, 0.072], ["N", 0.6667, 0.3333, 0.072], ["N", 0.8333, 0.6667, 0.072], ["N", 0.8333, 0.1667, 0.072], ["Ga", 0.0, 0.5, 0.1156], ["Ga", 0.1667, 0.8333, 0.1156], ["Ga", 0.0, 0.0, 0.1156], ["Ga", 0.1667, 0.3333, 0.1156], ["Ga", 0.3333, 0.6667, 0.1156], ["Ga", 0.3333, 0.1667, 0.1156], ["Ga", 0.5, 0.5, 0.1156], ["Ga", 0.6667, 0.8333, 0.1156], ["Ga", 0.5, 0.0, 0.1156], ["Ga", 0.6667, 0.3333, 0.1156], ["Ga", 0.8333, 0.6667, 0.1156], ["Ga", 0.8333, 0.1667, 0.1156], ["N", 0.1667, 0.6667, 0.1299], ["N", 0.3333, 1.0, 0.1299], ["N", 0.1667, 0.1667, 0.1299], ["N", 0.3333, 0.5, 0.1299], ["N", 0.5, 0.8333, 0.1299], ["N", 0.5, 0.3333, 0.1299], ["N", 0.6667, 0.6667, 0.1299], ["N", 0.8333, 1.0, 0.1299], ["N", 0.6667, 0.1667, 0.1299], ["N", 0.8333, 0.5, 0.1299], ["N", 0.0, 0.8333, 0.1299], ["N", 1.0, 0.3333, 0.1299], ["Ga", 0.1667, 0.6667, 0.1734], ["Ga", 0.3333, 1.0, 0.1734], ["Ga", 0.1667, 0.1667, 0.1734], ["Ga", 0.3333, 0.5, 0.1734], ["Ga", 0.5, 0.8333, 0.1734], ["Ga", 0.5, 0.3333, 0.1734], ["Ga", 0.6667, 0.6667, 0.1734], ["Ga", 0.8333, 1.0, 0.1734], ["Ga", 0.6667, 0.1667, 0.1734], ["Ga", 0.8333, 0.5, 0.1734], ["Ga", 0.0, 0.8333, 0.1734], ["Ga", 1.0, 0.3333, 0.1734], ["N", 0.0, 0.5, 0.1877], ["N", 0.1667, 0.8333, 0.1877], ["N", 0.0, 0.0, 0.1877], ["N", 0.1667, 0.3333, 0.1877], ["N", 0.3333, 0.6667, 0.1877], ["N", 0.3333, 0.1667, 0.1877], ["N", 0.5, 0.5, 0.1877], ["N", 0.6667, 0.8333, 0.1877], ["N", 0.5, 0.0, 0.1877], ["N", 0.6667, 0.3333, 0.1877], ["N", 0.8333, 0.6667, 0.1877], ["N", 0.8333, 0.1667, 0.1877], ["Ga", 0.0, 0.5, 0.2312], ["Ga", 0.1667, 0.8333, 0.2312], ["Ga", 0.0, 0.0, 0.2312], ["Ga", 0.1667, 0.3333, 0.2312], ["Ga", 0.3333, 0.6667, 0.2312], ["Ga", 0.3333, 0.1667, 0.2312], ["Ga", 0.5, 0.5, 0.2312], ["Ga", 0.6667, 0.8333, 0.2312], ["Ga", 0.5, 0.0, 0.2312], ["Ga", 0.6667, 0.3333, 0.2312], ["Ga", 0.8333, 0.6667, 0.2312], ["Ga", 0.8333, 0.1667, 0.2312], ["N", 0.1667, 0.6667, 0.2455], ["N", 0.3333, 1.0, 0.2455], ["N", 0.1667, 0.1667, 0.2455], ["N", 0.3333, 0.5, 0.2455], ["N", 0.5, 0.8333, 0.2455], ["N", 0.5, 0.3333, 0.2455], ["N", 0.6667, 0.6667, 0.2455], ["N", 0.8333, 1.0, 0.2455], ["N", 0.6667, 0.1667, 0.2455], ["N", 0.8333, 0.5, 0.2455], ["N", 0.0, 0.8333, 0.2455], ["N", 1.0, 0.3333, 0.2455], ["H", 0.3333, 1.0, 0.2682], ["H", 0.1667, 0.1667, 0.2682], ["H", 0.3333, 0.5, 0.2682], ["H", 0.5, 0.8333, 0.2682], ["H", 0.6667, 0.6667, 0.2682], ["H", 0.6667, 0.1667, 0.2682], ["H", 0.8333, 0.5, 0.2682], ["H", 0.0, 0.8333, 0.2682], ["H", 1.0, 0.3333, 0.2682], ["O", 0.004, 0.6197, 0.8372], ["Zr", 0.5031, 0.2008, 0.9263], ["O", 0.0029, 0.3379, 0.9206], ["O", 0.1723, 0.2176, 0.8318], ["Zr", 0.0007, 0.1384, 0.9266], ["O", 0.1525, 0.8188, 0.9599], ["O", 0.6344, 0.3628, 0.9614], ["Zr", 0.8162, 0.5855, 0.8123], ["O", 0.6928, 0.8627, 0.6654], ["O", 0.2428, 0.8466, 0.7195], ["O", 0.6608, 0.8953, 0.8419], ["O", 0.2139, 0.0109, 0.8521], ["Si", 0.8624, 0.2931, 0.9386], ["O", 0.4275, 0.7768, 0.913], ["Zr", 0.0224, 0.2527, 0.8016], ["O", 0.0038, 0.1622, 0.7163], ["O", 0.865, 0.8419, 0.7183], ["Zr", 0.5717, 0.481, 0.8816], ["O", 0.0372, 0.9787, 0.9047], ["O", 0.322, 0.6443, 0.6623], ["O", 0.9803, 0.661, 0.7147], ["O", 0.745, 0.5347, 0.8562], ["Zr", 0.9635, 0.506, 0.7566], ["Zr", 0.7577, 0.1172, 0.8638], ["O", 0.0687, 0.1184, 0.7787], ["O", 0.3485, 0.8432, 0.8447], ["O", 0.0632, 0.625, 0.9041], ["Zr", 0.0596, 0.0461, 0.8617], ["O", 0.6876, 0.3338, 0.6661], ["O", 0.3805, 0.66, 0.7143], ["O", 0.2191, 0.402, 0.7256], ["Zr", 0.4738, 0.521, 0.8032], ["O", 0.572, 0.6579, 0.8817], ["O", 0.3009, 0.4739, 0.9108], ["O", 0.4375, 0.3531, 0.919], ["O", 0.8797, 0.6491, 0.7696], ["Zr", 0.3642, 0.4951, 0.6882], ["O", 0.8012, 0.0995, 0.7936], ["O", 0.1637, 0.6176, 0.7812], ["O", 0.1178, 0.5423, 0.7248], ["O", 0.1604, 0.8163, 0.6642], ["Si", 0.351, 0.4136, 0.9385], ["O", 0.7545, 0.4927, 0.9117], ["O", 0.2394, 0.5987, 0.9622], ["O", 0.2125, 0.9007, 0.7866], ["O", 0.5678, 0.1268, 0.7666], ["O", 0.3665, 0.3109, 0.709], ["Zr", 0.3019, 0.5798, 0.7544], ["Zr", 0.2304, 0.6148, 0.9189], ["O", 0.1732, 0.3602, 0.6676], ["Zr", 0.6439, 0.1561, 0.691], ["O", 0.685, 0.541, 0.7207], ["O", 0.8213, 0.413, 0.7946], ["Zr", 0.2036, 0.6519, 0.8262], ["Zr", 0.8049, 0.5158, 0.6923], ["O", 0.7053, 0.6924, 0.8055], ["O", 0.6015, 0.4316, 0.8022], ["O", 0.5301, 0.2481, 0.8822], ["Zr", 0.8009, 0.9164, 0.8113], ["Zr", 0.7317, 0.6901, 0.7508], ["O", 0.315, 0.152, 0.7647], ["Zr", 0.0186, 0.3415, 0.7006], ["Si", 0.3487, 0.1643, 0.6973], ["O", 0.8604, 0.1723, 0.9607], ["Zr", 0.9065, 0.5146, 0.8768], ["O", 0.2037, 0.307, 0.9564], ["Zr", 0.2083, 0.6885, 0.6917], ["Zr", 0.6109, 0.2493, 0.8017], ["O", 0.0006, 0.3475, 0.766], ["Zr", 0.8361, 0.9824, 0.6927], ["Zr", 0.041, 0.8503, 0.6953], ["O", 0.8646, 0.3265, 0.8676], ["O", 0.6998, 0.0372, 0.718], ["O", 0.8499, 0.1806, 0.6698], ["O", 0.2828, 0.4068, 0.7813], ["O", 0.9142, 0.1034, 0.842], ["O", 0.4138, 0.1551, 0.8195], ["O", 0.513, 0.5119, 0.6633], ["O", 0.8899, 0.4376, 0.9571], ["O", 0.6233, 0.1418, 0.8361], ["Zr", 0.1904, 0.2167, 0.7415], ["O", 0.7393, 0.8743, 0.7664], ["O", 0.0294, 0.0204, 0.9594], ["Zr", 0.6491, 0.9931, 0.7606], ["O", 0.6606, 0.8638, 0.9587], ["O", 0.4035, 0.6446, 0.8218], ["O", 0.8443, 0.367, 0.7182], ["O", 0.3391, 0.0228, 0.9071], ["O", 0.4219, 0.4261, 0.8498], ["O", 0.3449, 0.1493, 0.6626], ["Zr", 0.4182, 0.0552, 0.8595], ["Zr", 0.481, 0.7714, 0.8655], ["O", 0.9919, 0.9781, 0.6668], ["O", 0.8666, 0.6809, 0.6653], ["O", 0.8267, 0.6438, 0.9614], ["O", 0.4639, 0.1308, 0.7126], ["O", 0.4669, 0.5219, 0.9611], ["O", 0.1146, 0.4251, 0.8298], ["O", 0.5624, 0.9888, 0.8831], ["O", 0.2599, 0.5976, 0.8697], ["O", 0.5137, 0.028, 0.9569], ["O", 0.3308, 0.137, 0.9582], ["Si", 0.7769, 0.4957, 0.9471], ["O", 0.5145, 0.6072, 0.761], ["Zr", 0.1736, 0.9692, 0.9354], ["Zr", 0.3474, 0.9749, 0.7529], ["Zr", 0.2308, 0.3941, 0.8621], ["O", 0.5337, 0.0185, 0.6633], ["O", 0.9753, 0.9138, 0.824], ["O", 0.0186, 0.5064, 0.6692], ["O", 0.7093, 0.2169, 0.9232], ["Zr", 0.2072, 0.0632, 0.8038], ["O", 0.4436, 0.8547, 0.7617], ["Zr", 0.6081, 0.9557, 0.9293], ["O", 0.8117, 0.0485, 0.9053], ["O", 0.1206, 0.2249, 0.8888], ["O", 0.1925, 0.0546, 0.7127]]}, "definitions": "The barrier for holes is the channel's valence edge less the insulator's, and that for electrons is the insulator's conduction edge less the channel's. By our own rule, the glass's valence edge passes over one filled level for every 20 anions, which in oxides usually puts it 0.2 to 0.7 eV under the highest, and with nitrogen can put it further. Its conduction edge passes over up to as many empty levels that are spread over fewer than ten atoms.", "run_times": ["r²SCAN and HSE06 on the channel's crystal (4 atoms): 11 s on 16 vCPUs (Intel Xeon).", "melt, quench and vibrations of the glass with PET-MAD, 6 runs (99 atoms): 1,009 to 1,249 s each on 4 vCPUs (Intel Xeon).", "r²SCAN relaxation of the glass in the DFT code, 6 runs (99 atoms): 98 to 351 s each on 16 vCPUs (AMD EPYC, Intel Xeon).", "levels of the glass in the DFT code, once with HSE06 and twice with dielectric-dependent PBE0, 6 runs (99 atoms): 183 to 368 s each on 16 vCPUs (AMD EPYC).", "melt and quench of the insulator on the channel with PET-MAD, 10 runs (285 atoms): 648 to 1,609 s each on 16 vCPUs (AMD EPYC, Intel Xeon).", "r²SCAN relaxation of the stack in the DFT code, 10 runs (375 atoms): 331 to 1,126 s each on 16 vCPUs (AMD EPYC, Intel Xeon)."]}